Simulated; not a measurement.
{"formula": "RhIr2Al8", "space_group": "Immm", "property": "electric field gradients and quadrupole couplings", "method": {"name": "r²SCAN", "program": "dft", "known_error": "These runs use's own PAW data, which differ from the ground state's."}, "notes": ["The gradients are for atoms at rest. Vzz is the tensor's principal value of largest size. A coupling is the size of eQVzz/h, for the isotope's tabulated quadrupole moment Q (Stone, IAEA, INDC(NDS)-0833, 2021). A site's number counts its element's sites in the structure's order.", "Spin–orbit coupling is left out, which can move the gradients at and beside Ir. In our tests it moved some heavy elements' by next to nothing, and Bi's in Bi₂Se₃ by over half."], "caution": "Some of these results are doubtful; see the notes after them.", "values": {"sites": {"Rh": {"Vzz_1e21_V_per_m2": -2.98, "asymmetry": 0.1}, "Ir": {"Vzz_1e21_V_per_m2": -11.0, "asymmetry": 0.89, "Vzz_axis": "along b", "isotope": "191Ir", "quadrupole_coupling_size_MHz": 217, "highest_NQR_line_MHz": 122}, "Al1": {"Vzz_1e21_V_per_m2": -3.13, "asymmetry": 0.41, "isotope": "27Al", "quadrupole_coupling_size_MHz": 11.1, "highest_NQR_line_MHz": 3.23}, "Al2": {"Vzz_1e21_V_per_m2": 4.12, "asymmetry": 0.26, "isotope": "27Al", "quadrupole_coupling_size_MHz": 14.6, "highest_NQR_line_MHz": 4.32}, "Al3": {"Vzz_1e21_V_per_m2": 1.62, "asymmetry": 0.15, "isotope": "27Al", "quadrupole_coupling_size_MHz": 5.74, "highest_NQR_line_MHz": 1.71}}}, "structure": {"cell": {"a": 3.968, "b": 7.195, "c": 11.472}, "sites": [["Rh", "2a", 0, 0, 0], ["Ir", "4i", 0, 0, 0.3095], ["Al", "4h", 0, 0.1909, 0.5], ["Al", "4j", 0.5, 0, 0.1479], ["Al", "8l", 0, 0.2752, 0.1611]], "relaxed_in": "r²SCAN", "starting_structure": "a calculated one from the Alexandria database"}, "ground_state": {"method": "r²SCAN", "program": "dft", "energy_above_hull_meV_per_atom": 88, "magnetic_order": "none"}, "notes_on_the_results": {"notes": ["By Löwdin's projections in the DFT code, Ir's d orbitals hold 8.21 electrons, and dxy + dx²−y² − (dxz + dyz)/2 − dz² is 0.00, with z along the axis of Vzz. These counts move charge from anions to cations, so they compare only between sites with like neighbours, and to about 0.03 electron. A positive imbalance makes Vzz more positive, but uneven p orbitals, which aren't counted, often outweigh it.", "The gradient at Ir is less sure than the known error says.", "At Rh, Al1, Al2 and Al3, a coarser mesh of k-points may change the gradient by up to a quarter, or by 0.04 × 10²¹ V/m² where it is small.", "Where the asymmetry is near 1, Vzz's sign and axis say little."]}, "run_times": {"this_property": ["r²SCAN single point with electric field gradients (11 atoms, 1,152 k-points): 64 s on 4 vCPUs (Intel Xeon).", "r²SCAN single point with electric field gradients on a coarser k-mesh as a check (11 atoms, 540 k-points): 12 s on 4 vCPUs (Intel Xeon).", "r²SCAN single point (11 atoms, 540 k-points): 14 s on 4 vCPUs (AMD EPYC).", "Together these used 6.0 vCPU-minutes."]}}